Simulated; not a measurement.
{"formula": "Rb2NaPaS4", "space_group": "P2/m", "property": "band gap", "method": {"name": "HSE06, without phonons or spin–orbit coupling, but for the values that name the coupling", "program": "dft", "known_error": "In our three tests on gaps that end in an empty f level, HSE06 without spin–orbit coupling lay 0 to 1.1 eV above the measured optical gap."}, "notes": ["The change that spin–orbit coupling makes to the gap is from HSE06 made self-consistent with it.", "Coordinates of k are in the reciprocal axes of the conventional cell.", "The remaining notes are on the crystal's structure and ground state.", "Few compounds of Pa have been made, so a missing competing phase is likelier than usual."], "values": {"band_gap_eV": 2.81, "gap_type": "indirect", "valence_top_at": "zone-boundary point k = (0.5, 0, −0.5)", "conduction_bottom_at": "zone-boundary point k = (0.5, 0.5, 0)", "least_direct_gap_eV": 2.9, "least_direct_gap_at": "zone-boundary point k = (0.5, 0.5, 0)", "band_gap_with_spin_orbit_eV": 2.6, "least_direct_gap_with_spin_orbit_eV": 2.69}, "structure": {"cell": {"a": 7.056, "b": 4.163, "c": 7.88, "beta": 107.2}, "sites": [["Rb", "1a", 0, 0, 0], ["Rb", "1e", 0.5, 0.5, 0], ["Na", "1f", 0, 0.5, 0.5], ["Pa", "1g", 0.5, 0, 0.5], ["S", "2m", 0.2666, 0, 0.6941], ["S", "2n", 0.2883, 0.5, 0.309]], "relaxed_in": "r²SCAN+rVV10", "starting_structure": "a calculated one from the Alexandria database"}, "ground_state": {"method": "r²SCAN+rVV10", "program": "dft", "energy_above_hull_meV_per_atom": 20, "band_gap_eV": 1.86, "band_gap_with_spin_orbit_eV": 1.62, "magnetic_order": "none"}, "run_times": {"this_property": ["HSE06 single point with band energies, 2 runs (8 atoms): 13 s (16 k-points, bands at 1 k-point) and 85 s (50 k-points, bands at 7 k-points) on 16 vCPUs.", "HSE06+SOC single point with band energies (8 atoms, 16 k-points, bands at 1 k-point): 1.8 min on 16 vCPUs (Intel Xeon).", "Together these used 54 vCPU-minutes."]}}